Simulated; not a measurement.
{"film": "fluorosilicate glass (SiOF) with 7% F", "guest": "La", "charge": "+1", "method": "Plane-wave PAW DFT in our DFT code, at Γ, in fixed periodic cells with one added atom of the guest. Many starts were proposed by a learned potential, and r²SCAN found every structure here, with a cutoff of 330 eV, coarse grids and a held total spin. Energies are single points at those structures, with a free spin and the program's search for lower electronic states, in r²SCAN, r²SCAN+rVV10 and PBEsol at 570 eV, and in HSE06 and DD-PBE0 at 510 eV. (The cutoffs are smooth, and the program's warnings quote their upper ends, 10% higher.) Another method may prefer another site, spin or path than r²SCAN's. DD-PBE0 is PBE0 with 1/ε∞ of exact exchange, here 0.48. A full shell with a wide gap was tested for a magnetic state only in r²SCAN. There is no spin–orbit coupling, and no thermal or zero-point term. A cell's highest filled and lowest empty Kohn–Sham levels are given where they lie at the guest, shifted for its images, which can put them outside the gap.", "cells": "The film is modelled by 5 periodic cells, with no surface, which were chosen from 12 for a low energy and a wide gap. Each was built from chosen groups, with no dangling bond, by Wooten, Winer and Weaire's bond switching on our own rough springs, at a chosen 2.1 g/cm³, so its chemistry is assumed, and a deposited film has more defects. The learned potential PET-MAD-S 1.6 then relaxed each, with or without a brief anneal, and kept whichever of 50 or more local disturbances lowered it, and r²SCAN+rVV10 relaxed it to zero stress. This record uses 3 of them.", "check_against_measurements": "This film and charge haven't been checked. In the method's main check, which it missed, singly charged ions' barriers in SiO₂ and As₂Se₃ were about a quarter too low. Six looser comparisons were from 56% too low to 31% too high, and four disputed or doubtful measurements were missed by factors of 2 to 9.", "known_errors": "Cells' barriers scatter by a median 21% of their mean. A missed chain leaves a barrier too high, and a missed site too low. Searched twice as hard from another seed, 11 barriers under 2.8 eV moved by a mean of 7% (37% at worst). Higher ones are usually too high: 11 moved by a mean of 12% (39% at worst), mostly downwards. The RPA, at r²SCAN's structures, differed from 113 full shells' barriers by a mean of 4%, and VASP's r²SCAN from 14 barriers by 1%. In cells four times as large, 9 barriers at charge +1 moved by a mean of 1.4%, and 3 other saddles weren't found again. Real films have rarer and deeper traps, and other defects, than a few small cells do.", "film_alone": {"atoms_in_a_cell": {"Si": 36, "F": 8, "O": 68}, "density_g_per_cm3": 2.2, "r²SCAN_permittivity_at_Γ_as_a_median_of_three_cells": {"static": 3.58, "optical": 2.07}, "gap_at_Γ_eV": {"r²SCAN": 6.57, "r²SCAN+rVV10": 6.45, "PBEsol": 5.86, "HSE06": 7.68, "DD-PBE0": 10.86}}, "definitions": "A cell's barrier is the highest top on the lowest chain of hops found that takes the guest from its lowest site to a site at least 10 Å away, and counts from the lowest site. The search, in r²SCAN, pulled the guest from the low sites in many directions, ran elastic bands between some of them, converged the saddles that mattered, and relaxed to both sides of each. The other methods were run only at the first site and r²SCAN's one or two highest tops, so they can miss their own highest. It's that atom's own barrier, with no field and no other defect. The charge is the whole cell's, and the barrier has no correction for its images. The film's strain energy is that of its atoms as they stand, with the guest taken away, over the untouched film. Its lasting change compares the last site with the first, each emptied and relaxed. Two of the film's atoms count as bonded up to 0.33 Å over their covalent radii's sum, unless both are Si, Ge, B or P and they share two or more N, O or C neighbours. A bond is listed as broken or made only if their distance also changes by over 0.5 Å, and a metal's contacts with metals, Si or Ge aren't listed.", "this_charge's_mean_energy_over_the_stablest_at_mid-gap_eV": {"r²SCAN": 0.0, "HSE06": 0.0}, "mean_barrier_eV": {"r²SCAN": 2.45, "r²SCAN+rVV10": 2.42, "PBEsol": 2.35, "HSE06": 2.59, "DD-PBE0": 2.67}, "methods_spread_percent_of_r²SCAN's": 13, "methods_agree_on_the_cells'_order": true, "rates": {"about": "log₁₀ of the rate a second of such a move, from each method's mean barrier, with an assumed prefactor of 10¹³ a second, no field, and the film and the charge unchanged. An error of 0.2 eV is 1.5 powers of ten at 400 °C.", "100 °C": {"r²SCAN": -20.1, "r²SCAN+rVV10": -19.7, "PBEsol": -18.7, "HSE06": -22.0, "DD-PBE0": -23.1, "r²SCAN's_slowest_and_fastest_cells": [-24.5, -17.4]}, "400 °C": {"r²SCAN": -5.3, "r²SCAN+rVV10": -5.1, "PBEsol": -4.6, "HSE06": -6.4, "DD-PBE0": -7.0, "r²SCAN's_slowest_and_fastest_cells": [-7.8, -3.9]}}, "by_cell": {"cell 1": {"search": "255 pulls and 18 bands met 109 sites and 16 converged saddles, in 9,662 force calls, of which the last 3,640 gained little or nothing.", "barrier_eV": {"r²SCAN": 2.25, "r²SCAN+rVV10": 2.21, "PBEsol": 2.14, "HSE06": 2.38, "DD-PBE0": 2.42}, "r²SCAN": {"lowest_site": {"film's_bonds_changed": {"broken": {"Si–F": 1}}, "neighbours_Å": "F 2.07, O 2.43, F 2.53, F 2.57, O 2.61, O 2.90, F 2.90, O 2.92", "guest's_Bader_charge_e": 2.34, "cell's_moment_μB": 0, "highest_filled_level": {"over_the_film's_valence_edge_eV": 1.91, "share_on_the_guest": 0.01}, "lowest_empty_level": {"over_the_film's_valence_edge_eV": 4.53, "share_on_the_guest": 0.96}, "film's_strain_energy_eV": 9.51, "atoms_within_3.6_Å_of_the_guest_xyz": "F 1.60 -0.39 1.26; O -0.95 -1.84 -1.27; F 0.99 2.33 0.00; F 1.53 -0.25 -2.05; O -2.45 0.21 -0.88; O -1.16 -0.28 2.64; F -0.52 1.55 -2.39; O -2.15 1.58 1.18; O 0.53 -3.25 0.30; Si -2.59 -1.23 -1.97; Si -3.24 1.34 -0.04; Si -0.56 -3.38 -0.91; Si -2.00 1.12 2.73"}, "highest_top": {"distance_from_the_lowest_site_Å": 4.4, "film's_bonds_changed_since_then": "none", "neighbours_Å": "F 2.02, O 2.53, O 2.64, O 2.65, O 2.68, O 2.69, O 3.10", "guest's_Bader_charge_e": 2.26, "cell's_moment_μB": 0, "lowest_empty_level": {"over_the_film's_valence_edge_eV": 3.9, "share_on_the_guest": 0.95}, "film's_strain_energy_eV": 9.34, "atoms_within_3.6_Å_of_the_guest_xyz": "F -1.30 0.48 1.47; O 1.54 0.75 1.86; O -1.86 -0.62 -1.77; O 1.03 -1.70 1.75; O -0.30 1.19 -2.38; O 0.70 2.57 0.38; O -1.22 -2.67 1.00; Si -1.92 0.89 -2.37; F -2.43 1.79 -1.19; Si 1.61 -0.58 2.81; Si 1.71 2.39 1.71; Si 0.29 -3.14 1.38"}, "hops": [{"top_eV": 2.25, "neighbours_at_the_top_Å": "F 2.02, O 2.53, O 2.64, O 2.65, O 2.68, O 2.69, O 3.10", "next_site_eV": 0.9, "neighbours_there_Å": "F 2.06, O 2.74, O 2.78, O 2.81, O 2.81, O 2.86, Si 3.14, O 3.19, O 3.32", "guest_moves_Å": 6.7, "film's_largest_move_Å": 5.3, "lesser_sites_passed": 1}, {"top_eV": 1.73, "neighbours_at_the_top_Å": "F 2.04, O 2.73, O 2.90, O 2.97, Si 2.98, O 3.03, O 3.27", "next_site_eV": 1.04, "neighbours_there_Å": "F 2.06, O 2.58, O 2.67, O 2.77, O 2.78, O 2.85, Si 3.04", "guest_moves_Å": 3.7, "film's_largest_move_Å": 5.5, "lesser_sites_passed": 1}], "film's_bonds_changed_at_the_end": "none", "lasting_change_in_the_film_eV": 0.23}}, "cell 2": {"search": "10 paths that a learned potential proposed, 720 pulls (53 of them drawing together atoms of the film that had lost a bond) and 49 bands met 242 sites and 79 converged saddles, in 28,609 force calls, of which the last 3,935 gained little or nothing. It had gone on from a lower site that was found after it first ended.", "barrier_eV": {"r²SCAN": 2.33, "r²SCAN+rVV10": 2.32, "PBEsol": 2.29, "HSE06": 2.52, "DD-PBE0": 2.67}, "r²SCAN": {"lowest_site": {"film's_bonds_changed": {"broken": {"Si–F": 1}}, "neighbours_Å": "F 2.08, O 2.46, F 2.56, O 2.60, O 2.61, O 2.69, O 2.72, F 3.16", "guest's_Bader_charge_e": 2.32, "cell's_moment_μB": 0, "highest_filled_level": {"over_the_film's_valence_edge_eV": 1.72, "share_on_the_guest": 0.01}, "lowest_empty_level": {"over_the_film's_valence_edge_eV": 4.76, "share_on_the_guest": 0.96}, "film's_strain_energy_eV": 9.53, "atoms_within_3.6_Å_of_the_guest_xyz": "F 1.11 1.08 -1.38; O -2.41 0.32 -0.41; F 1.12 -0.96 2.09; O -0.44 -2.41 -0.86; O -0.55 2.44 0.75; O -1.66 0.61 2.02; O -1.82 -1.69 1.12; F 2.84 -1.39 0.03; Si -2.94 -0.37 1.29; Si -1.68 -2.94 0.12; Si -1.62 2.22 2.01"}, "highest_top": {"distance_from_the_lowest_site_Å": 0.4, "film's_bonds_changed_since_then": {"broken": {"Si–F": 1}}, "neighbours_Å": "F 2.10, F 2.19, F 2.63, O 2.66, O 2.74, O 2.82, O 3.05, O 3.23, O 3.29", "guest's_Bader_charge_e": 2.32, "cell's_moment_μB": 0, "highest_filled_level": {"over_the_film's_valence_edge_eV": 1.89, "share_on_the_guest": 0.0}, "film's_strain_energy_eV": 13.6, "atoms_within_3.6_Å_of_the_guest_xyz": "F 0.37 1.44 -1.48; F 2.08 -0.67 0.10; F 0.57 -1.07 2.33; O -0.74 -2.47 -0.65; O -0.90 2.39 1.00; O -2.78 0.38 -0.29; O -2.25 -1.66 1.22; O 0.16 -1.52 -2.85; O -2.35 0.62 2.21; Si 0.04 -2.90 -2.03; Si -2.03 -2.94 0.28; Si -3.35 -0.36 1.22"}, "hops": [{"top_eV": 2.33, "neighbours_at_the_top_Å": "F 2.10, F 2.19, F 2.63, O 2.66, O 2.74, O 2.82, O 3.05, O 3.23, O 3.29", "next_site_eV": 1.28, "neighbours_there_Å": "F 2.07, F 2.10, O 2.69, O 2.74, F 2.83, O 3.05, O 3.13", "guest_moves_Å": 0.6, "film's_largest_move_Å": 1.8}, {"top_eV": 1.79, "neighbours_at_the_top_Å": "F 2.07, F 2.07, F 2.59, O 2.78, O 2.78, O 3.23", "next_site_eV": 1.25, "neighbours_there_Å": "F 2.07, F 2.08, O 2.68, O 2.77, O 2.77, O 2.77, F 2.98", "guest_moves_Å": 3.5, "film's_largest_move_Å": 2.3, "lesser_sites_passed": 2}, {"top_eV": 1.81, "neighbours_at_the_top_Å": "F 2.05, F 2.08, O 2.74, O 2.84, O 3.05, O 3.22, O 3.29", "next_site_eV": 1.22, "neighbours_there_Å": "F 2.07, F 2.12, O 2.74, O 2.76, O 2.77, O 2.83, O 2.86, O 3.15", "guest_moves_Å": 3.6, "film's_largest_move_Å": 4.0, "lesser_sites_passed": 4}, {"top_eV": 2.3, "neighbours_at_the_top_Å": "F 2.07, F 2.07, O 2.72, O 2.76, O 2.94, O 3.10", "next_site_eV": 1.3, "neighbours_there_Å": "F 2.08, F 2.15, O 2.59, O 2.66, O 2.75, O 2.90, O 2.91, O 2.98", "guest_moves_Å": 5.2, "film's_largest_move_Å": 5.1, "lesser_sites_passed": 1}, {"top_eV": 2.01, "neighbours_at_the_top_Å": "F 2.05, F 2.12, O 2.58, O 2.63, O 2.71, O 3.11, O 3.12", "next_site_eV": 1.5, "neighbours_there_Å": "F 2.13, F 2.13, O 2.66, O 2.74, F 2.79, O 2.85, O 2.85, O 2.89, O 2.89", "guest_moves_Å": 3.4, "film's_largest_move_Å": 5.2, "lesser_sites_passed": 2}, {"top_eV": 2.32, "neighbours_at_the_top_Å": "F 2.09, F 2.11, O 2.59, F 2.61, O 2.70, O 2.75, O 2.89, O 2.90", "next_site_eV": 1.42, "neighbours_there_Å": "F 2.08, F 2.12, O 2.64, O 2.64, O 2.66, F 2.81, O 2.90", "guest_moves_Å": 4.0, "film's_largest_move_Å": 5.5, "lesser_sites_passed": 2}], "film's_bonds_changed_at_the_end": {"broken": {"Si–F": 1}}, "lasting_change_in_the_film_eV": 0.13}}, "cell 3": {"search": "15 paths that a learned potential proposed, 506 pulls (74 of them drawing together atoms of the film that had lost a bond) and 16 bands met 242 sites and 68 converged saddles, in 23,678 force calls, of which the last 4,015 gained little or nothing.", "barrier_eV": {"r²SCAN": 2.78, "r²SCAN+rVV10": 2.72, "PBEsol": 2.63, "HSE06": 2.86, "DD-PBE0": 2.92}, "r²SCAN": {"lowest_site": {"film's_bonds_changed": {"broken": {"Si–F": 1, "Si–O": 1}, "made": {"Si–Si": 1}}, "neighbours_Å": "F 2.07, O 2.18, O 2.70, F 2.70, O 2.73, O 2.73", "cell's_moment_μB": 0, "lowest_empty_level": {"over_the_film's_valence_edge_eV": 5.0, "share_on_the_guest": 0.92}, "film's_strain_energy_eV": 10.63, "atoms_within_3.6_Å_of_the_guest_xyz": "F 0.25 2.04 0.24; O -0.04 -0.89 1.99; O 2.46 -0.61 -0.94; F -0.28 -2.33 -1.34; O 0.83 0.37 -2.57; O -2.66 0.21 0.58; Si 2.29 -0.37 -2.56; Si -1.22 -1.22 3.02; O -1.25 1.91 -2.68"}, "highest_top": {"distance_from_the_lowest_site_Å": 8.1, "film's_bonds_changed_since_then": {"broken": {"Si–Si": 1, "Si–O": 1}, "made": {"Si–Si": 1, "Si–F": 1, "Si–O": 1}}, "neighbours_Å": "O 2.03, F 2.40, O 2.53, O 2.59, F 2.59, O 2.63", "cell's_moment_μB": 0, "lowest_empty_level": {"over_the_film's_valence_edge_eV": 4.77, "share_on_the_guest": 0.8}, "film's_strain_energy_eV": 10.32, "atoms_within_3.6_Å_of_the_guest_xyz": "O 1.22 0.08 -1.63; F -1.53 0.77 -1.69; O 0.94 -2.17 -0.89; O 1.85 1.36 1.20; F -0.42 -0.40 2.52; O -1.37 -2.25 0.03; Si 2.38 -1.21 -1.50; Si -0.45 -2.96 -1.15; O -2.98 -0.76 1.25; O 3.30 -0.11 -0.51; O -0.04 3.06 1.71; Si 1.28 2.38 2.36; Si 3.40 0.98 0.65; Si -2.77 1.78 -1.45"}, "hops": [{"top_eV": 2.07, "neighbours_at_the_top_Å": "O 2.01, F 2.52, O 2.59, O 2.72, O 2.73", "next_site_eV": 0.03, "neighbours_there_Å": "O 2.16, O 2.19, F 2.72, O 2.85, O 2.88, O 3.02, O 3.03, O 3.06", "guest_moves_Å": 4.1, "film's_largest_move_Å": 3.6, "lesser_sites_passed": 2}, {"top_eV": 2.03, "neighbours_at_the_top_Å": "O 2.13, O 2.34, O 2.58, O 2.83, F 2.89, O 3.03, O 3.23", "next_site_eV": 0.6, "neighbours_there_Å": "O 2.13, F 2.33, O 2.45, O 2.71, O 2.85, O 2.87, F 3.21", "guest_moves_Å": 0.8, "film's_largest_move_Å": 2.7}, {"top_eV": 2.3, "neighbours_at_the_top_Å": "O 2.09, O 2.48, F 2.51, O 2.61, F 2.69, O 2.86, F 2.93", "next_site_eV": 1.33, "neighbours_there_Å": "O 2.12, O 2.50, O 2.65, O 2.71, F 2.85, F 2.88", "guest_moves_Å": 0.2, "film's_largest_move_Å": 2.7, "lesser_sites_passed": 1}, {"top_eV": 2.7, "neighbours_at_the_top_Å": "O 2.45, O 2.61, O 2.65, F 2.69, Si 2.73, O 2.85, F 2.89", "next_site_eV": 0.4, "neighbours_there_Å": "F 2.04, O 2.56, O 2.61, F 2.74, O 2.89, O 3.11", "guest_moves_Å": 4.1, "film's_largest_move_Å": 3.4, "lesser_sites_passed": 2}, {"top_eV": 2.57, "neighbours_at_the_top_Å": "O 2.14, O 2.40, O 2.41, F 2.56, O 2.60, O 2.97, O 3.09, O 3.11", "next_site_eV": 0.57, "neighbours_there_Å": "O 2.12, O 2.17, F 2.52, O 2.69, O 2.70, O 2.86", "guest_moves_Å": 6.6, "film's_largest_move_Å": 3.7, "lesser_sites_passed": 7}, {"top_eV": 2.78, "neighbours_at_the_top_Å": "O 2.03, F 2.40, O 2.53, O 2.59, F 2.59, O 2.63", "next_site_eV": 1.91, "neighbours_there_Å": "O 1.97, F 2.58, F 2.61, O 2.71, O 2.76, O 3.05", "guest_moves_Å": 5.1, "film's_largest_move_Å": 3.1, "lesser_sites_passed": 5}], "film's_bonds_changed_at_the_end": {"broken": {"Si–Si": 1, "Si–O": 1}, "made": {"Si–Si": 1, "Si–F": 1, "Si–O": 1}}, "lasting_change_in_the_film_eV": -3.37}}}, "doubts": ["Some of these results are doubtful; see the notes after them."], "notes_on_the_results": {"doubts": ["At the highest top in cell 1, in r²SCAN, r²SCAN+rVV10, PBEsol and HSE06, an electron lies in the film, away from the guest."]}, "run_times": ["further relaxations at one charge, in r²SCAN at the searches' cutoff, in our DFT code, 3 runs (113 atoms): 1,487 to 2,197 s each on 8 vCPUs (AMD EPYC).", "a stretch of the search for hops, in r²SCAN at the searches' cutoff, in our DFT code, 11 runs (113 atoms): 3,426 to 8,093 s each on 8 vCPUs (AMD EPYC).", "a stretch of the search for hops, in r²SCAN at the searches' cutoff, in our DFT code, 6 runs (113 atoms): 323 to 8,534 s each on 16 vCPUs (AMD EPYC, Intel Xeon, Intel Xeon 6975P-C).", "single points in r²SCAN, with the search for lower states, in our DFT code, 12 runs (112 to 113 atoms): 43 to 1,355 s each on 8 vCPUs (AMD EPYC, AMD EPYC 9755, Intel Xeon).", "single points in r²SCAN, then r²SCAN+rVV10, then PBEsol, with the search for lower states, in our DFT code, 8 runs (113 atoms): 156 to 275 s each on 8 vCPUs (AMD EPYC, AMD EPYC 9755, Intel Xeon).", "single points in HSE06, then DD-PBE0, with the search for lower states, in our DFT code, 5 runs (113 atoms): 28 to 43 s each on one H100.", "relaxations of the film with the guest taken out, in r²SCAN at the searches' cutoff, in our DFT code, 4 runs (112 atoms): 598 to 2,451 s each on 4 vCPUs (AMD EPYC 9755, Intel Xeon).", "a stretch of the search for hops, in r²SCAN at the searches' cutoff, in our DFT code, 2 runs (113 atoms): 654 to 2,683 s each on one H100.", "searches for saddles and their ends with a learned potential, and not DFT, 4 runs (113 atoms): 380 to 580 s each on one shared H100.", "saddles from proposed paths, in r²SCAN at the searches' cutoff, in our DFT code (113 atoms): 287 s on one H100.", "saddles from proposed paths, in r²SCAN at the searches' cutoff, in our DFT code (113 atoms): 15,479 s on 8 vCPUs (AMD EPYC).", "single points in HSE06, then DD-PBE0, with the search for lower states, in our DFT code, 3 runs (113 atoms): 490 to 1,412 s each on 16 vCPUs (AMD EPYC, AMD EPYC 9755, Intel Xeon Platinum 8375C)."]}